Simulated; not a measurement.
{"formula": "YRu2Si2", "space_group": "I4/mmm", "property": "optical response and colour of a metal", "method": {"name": "r²SCAN", "program": "dft", "known_error": "In our tests on 21 metals, its reflectance near 633 nm missed the measured one by 4 percentage points in the median, but by 19 to 28 in copper, TiN and AuAl₂, and in an earlier test by 38 in VN."}, "notes": ["The spectrum is that of independent particles, without local fields or spin–orbit coupling. The free electrons' damping isn't calculated, but taken as 0.1 eV. The transitions between bands are smeared by 0.1 eV, and their lifetimes, which would smooth peaks and dips, are left out.", "A reflectance is a flat surface's at normal incidence, and the colour is that of its mirror reflection in daylight. They and ε are means over polarisations. The film is free-standing and has that mean ε, and the sunlight is AM1.5G. The sphere is far smaller than the wavelength, and a value for a range is a mean over photon energy.", "The lowest plasmon is taken as the first energy at which ε₁ rises through zero with an ε₂ under 2, or under 5 if that zero is sharp. The strongest peak of energy loss can lie far higher. Over 8 eV ε₁ often grazes zero, so the plasmon can be many eV wide, and another zero could have counted. Its energy hasn't been tested against measurement."], "structure": {"cell": {"a": 4.166, "c": 9.534}, "sites": [["Y", "2a", 0, 0, 0], ["Ru", "4d", 0, 0.5, 0.25], ["Si", "4e", 0, 0, 0.3671]], "relaxed_in": "r²SCAN", "starting_structure": "a calculated one from the Materials Project"}, "values": {"unscreened_plasma_energy_of_free_electrons_eV": 4.67, "least_unscreened_plasma_energy_over_polarisations_eV": 4.21, "polarisation_of_plasmon_and_onset": "along c", "lowest_plasmon_eV": 18.24, "interband_onset_eV": null, "reflectance_percent": {"450 nm": 37, "550 nm": 46, "633 nm": 47, "650 nm": 46}, "permittivity_at_633_nm": {"ε1": 6.1, "ε2": 15}, "interband_ε2": {"0.5 eV": 36, "0.75 eV": 30, "1 eV": 19, "1.25 eV": 15, "1.5 eV": 9.3, "2 eV": 16, "3 eV": 10, "5 eV": 9.4}, "colour_CIELAB": {"L*": 74, "a*": -3, "b*": 9, "C*": 9}, "sunlight_absorbed_by_an_opaque_piece_percent": 48, "daylight_through_a_10_nm_film_percent": 30, "width_of_hyperbolic_range_eV": 0.0, "absorption_of_a_small_sphere_in_water_um2_per_um3": {"400 to 700 nm": 18, "700 to 1350 nm": 8.4}, "mean_interband_ε2_from_800_to_2500_nm": 22}, "ground_state": {"method": "r²SCAN", "program": "dft", "energy_above_hull_meV_per_atom": 0, "magnetic_order": "none"}, "notes_on_the_results": {"notes": ["The free electrons' plasma energy is 4.67 eV (4.2 across c and 5.5 along c). The plasmon is given for light polarised along c, where the crystal conducts best. That polarisation's ε₁ first rises through zero at 2.55 eV, but with an ε₂ of 6.2 that is too damped to count as a plasmon. The lowest zero that is sharp, or has little loss, is the plasmon at 18.24 eV.", "Up to 8 eV, the mean ε₂ of the transitions between bands has local peaks of 43 at 0.6 eV, 15 at 2.1 eV and 9.8 at 7.5 eV. For light polarised along c, the ε₂ of the transitions between bands is already over 1 at 0.3 eV, the lowest energy that is looked at, so no onset is given. A clear window, in which it stays under 1 just above the plasmon, is looked for only where the plasmon lies under 5 eV.", "At 633 nm, by axis, ε is 10 + 18i across c and −1.9 + 10i along c.", "The absorption of a small sphere of it in water has no strong, clear peak between 0.5 and 5 eV, but rises to 43 μm² per μm³ by 5 eV. The sphere's plasmon needs ε₁ near −3.5 and a small ε₂.", "From 1.39 eV to 2.55 eV, ε₁ is negative for one polarisation and positive for another, and that is the widest of several such stretches. But to count as hyperbolic it has to be larger in size than ε₂ in both, and no such range is 0.05 eV wide. Within that stretch it comes nearest at 1.58 eV, where ε is 6.4 + 9.6i across c and −6.8 + 11i along c."]}, "run_times": {"this_property": ["r²SCAN single point with independent-particle optics (5 atoms, 864 k-points, 41 empty bands): 3.0 min on 4 vCPUs (Intel Xeon)."]}}